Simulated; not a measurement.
{"formula": "LiHgPO4", "space_group": "P-42_1m", "property": "Seebeck coefficient against doping and temperature", "of": {"carriers": "holes"}, "method": {"name": "Boltzmann equation at a constant relaxation time, on r²SCAN's bands with spin–orbit coupling", "program": "The DFT code and BoltzTraP2 26.3.1", "known_error": "In our only tests with gaps over 1 eV in r²SCAN, on three oxides and TiCoSb, whose gaps reach 2.2 eV, it fell short of all 14 measured coefficients, typically by a third. Our checks add no k-points between the lines that a note describes, so a value can occasionally be off by several times what they show, above all where many bands cross near an edge, as in a supercell."}, "notes": ["Each mass is that of one parabolic band with as many holes and the same conductivity or Seebeck coefficient.", "While one sign of carrier conducts, the coefficient depends on how the relaxation time changes with energy, and not on its length. The second set of values has scattering in proportion to the density of states, which in doped crystals missed measurements by more, nearly always falling short, and sometimes had the wrong sign.", "Doping only moves the Fermi level in the static crystal's bands, which is crude at 10²¹ per cm³. Phonon drag and polarons are left out, and whether the crystal can be so doped or so heated isn't calculated.", "The remaining notes are on the crystal's structure and ground state.", "The gap in r²SCAN is typically 20 to 30% too narrow, by our tests."], "caution": "Some of these results are doubtful; see the notes after them.", "values": {"net_doping_per_cm3": [1e+18, 1e+19, 1e+20, 1e+21], "seebeck_coefficient_microvolt_per_K": {"300 K": [714, 516, 319, 135], "600 K": [785, 586, 388, 192], "900 K": [816, 618, 419, 220]}, "seebeck_coefficient_with_scattering_by_density_of_states_microvolt_per_K": {"300 K": [680, 482, 288, 123], "600 K": [767, 568, 371, 180], "900 K": [801, 603, 404, 207]}, "seebeck_coefficient_by_axis_microvolt_per_K": {"a": {"300 K": [714, 516, 320, 136], "600 K": [785, 587, 389, 192], "900 K": [816, 618, 419, 220]}, "c": {"300 K": [null, null, null, null], "600 K": [null, null, null, null], "900 K": [null, null, null, null]}}, "conductivity_over_relaxation_time_1e18_per_ohm_m_s": {"300 K": [0.015, 0.15, 1.5, 15], "600 K": [0.015, 0.15, 1.5, 15], "900 K": [0.014, 0.14, 1.4, 14]}, "conductivity_over_relaxation_time_by_axis_1e18_per_ohm_m_s": {"a": {"300 K": [0.022, 0.22, 2.2, 22], "600 K": [0.022, 0.22, 2.2, 22], "900 K": [0.021, 0.21, 2.1, 21]}, "c": {"300 K": [null, null, null, null], "600 K": [null, null, null, null], "900 K": [null, null, null, null]}}, "fermi_level_below_the_valence_band_top_eV": {"300 K": [-0.15, -0.09, -0.03, 0.05], "600 K": [-0.35, -0.23, -0.11, 0.03], "900 K": [-0.57, -0.39, -0.21, -0.01]}, "conductivity_mass_in_electron_masses": {"300 K": [1.9, 1.9, 1.9, 1.9], "600 K": [1.9, 1.9, 1.9, 1.9], "900 K": [2.0, 2.0, 2.0, 2.0]}, "seebeck_mass_in_electron_masses": {"300 K": [5.5, 5.5, 5.5, 5.3], "600 K": [4.8, 4.8, 4.7, 4.5], "900 K": [4.0, 4.0, 4.0, 3.8]}, "highest_power_factor_over_relaxation_time_1e10_W_per_m_K2_s": {"300 K": 28, "600 K": 54, "900 K": 68}, "doping_at_that_power_factor_per_cm3": {"300 K": 8e+20, "600 K": 1e+21, "900 K": 1e+21}, "seebeck_coefficient_at_that_power_factor_microvolt_per_K": {"300 K": 153, "600 K": 192, "900 K": 220}, "gap_of_these_bands_eV": 2.45}, "structure": {"cell": {"a": 4.606, "c": 8.086}, "sites": [["Li", "2a", 0, 0, 0], ["Hg", "2c", 0, 0.5, 0.3363], ["P", "2c", 0, 0.5, 0.7621], ["O", "4e", 0.1836, 0.6836, 0.6396], ["O", "4e", 0.3072, 0.8072, 0.1287]], "relaxed_in": "r²SCAN", "starting_structure": "a measured one from the Crystallography Open Database"}, "ground_state": {"method": "r²SCAN", "program": "dft", "energy_above_hull_meV_per_atom": 0, "magnetic_order": "none"}, "notes_on_the_results": {"notes": ["The bands have a gap of 2.45 eV, against a gap of 2.50 eV without spin–orbit coupling.", "Within 0.3 eV of their top, the valence bands have maxima at a point near k = (0.45, 0, 0.04) (4 valleys, in one spin–orbit branch) and at R (2 valleys, in one spin–orbit branch, 0.06 eV lower). Here k is in the reciprocal axes of the conventional cell. Valleys with a barrier of under 15 meV between them count as one. Where the coupling parts the spins, a valley that is named for a point may lie beside it. Where two bands cross, the interpolation can make the crossing look like a valley.", "The sums count the calculated bands' states within 1.2 eV of the band edges, with BoltzTraP2's limit on the Fermi function's argument (fd._FD_XMAX) set to 60. For the second set, our script finds the mean squared velocity at each energy in bins of 0.005 meV, on up to eight randomly shifted k-meshes.", "BoltzTraP2 interpolated the bands from 367 k-points that symmetry leaves distinct, and misses further points near the edges by about 2 meV. The crystal's lattice planes lie up to 8.1 Å apart, so each k-point near a band edge was put on a line of 12 across the zone, at right angles to those planes. As a check, the sums were repeated with lines of half as many, and with a Fourier series that is smoother from one line to the next, each time with other random shifts. That changes the given tables of Seebeck coefficients and conductivities by 5% or less, with a coefficient's size taken as at least 86 μV/K and at most 500. Any that it changes by over 5%, or doesn't give, is null, as is an axis's coefficient wherever its conductivity is. So is any mass or power factor that rests on one, or itself changes by over 10%, or whose best doping isn't settled.", "The values without an axis are for grains of all orientations side by side. It can conduct under 5% as well along c as it does at best, so the coefficient there is of little use.", "The highest power factor is sought among the dopings of 10¹⁷ to 10²¹ per cm³ that give the coefficient the carriers' own sign, and leave the Fermi level within 0.5 eV of the gap. At 600 and 900 K it is still rising at one of those limits."]}, "run_times": {"this_property": ["r²SCAN+SOC single point with band energies, 3 runs (14 atoms, 75 k-points): from 14 s (bands at 32 k-points) to 26 s (bands at 83 k-points) on 16 vCPUs (AMD EPYC), summing to 66 s.", "r²SCAN+SOC single point with band energies (14 atoms, 75 k-points, bands at 197 k-points): 1.8 min on 16 vCPUs (Intel Xeon).", "BoltzTraP2, band interpolation and Boltzmann transport, 3 runs (14 atoms, 16 bands): from 20 s (266 irreducible k-points) to 26 s (367 irreducible k-points) on 4 vCPUs (AMD EPYC), summing to 67 s.", "BoltzTraP2, band interpolation and search for valleys (14 atoms, 16 bands, 176 irreducible k-points): 3 s on 4 vCPUs (AMD EPYC).", "Together these used 51 vCPU-minutes."]}}